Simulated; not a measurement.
{"formula": "NaGaUO5", "space_group": "C2/c", "property": "effective masses", "method": {"name": "r²SCAN without spin–orbit coupling or phonons, as the bare bands' conductivity masses, averaged over each edge's carriers at 300 K", "program": "The DFT code and BoltzTraP2 26.3.1"}, "notes": ["A carrier's mass is the harmonic mean over directions.", "The distance to the next band is the least at one k-point, among the states within 0.1 eV of the edge.", "Values are capped at 50 mₑ. A heavier mass is only rough, and the interpolation's noise can make it far too light.", "In reality an actinide's 5f bands are much changed by spin–orbit coupling and by correlation, which are left out, so the figures for any edge that is made of them are only a rough guide.", "Coordinates of k are in the reciprocal axes of the conventional cell.", "The remaining notes are on the crystal's structure and ground state.", "Where empty 5f levels set the gap, that in r²SCAN can be far narrower than a hybrid functional's, and we haven't tested it against measurement.", "With spin–orbit coupling a gap in r²SCAN is usually too narrow, so it needn't be nearer the real one than the gap without."], "caution": "Some of these results are doubtful; see the notes after them.", "structure": {"cell": {"a": 6.982, "b": 9.335, "c": 7.881, "beta": 114.82}, "sites": [["Na", "4e", 0, 0.3348, 0.25], ["Ga", "4e", 0, 0.6872, 0.25], ["U", "4a", 0, 0, 0], ["O", "4e", 0, 0.0816, 0.25], ["O", "8f", 0.1109, 0.1972, 0.6249], ["O", "8f", 0.1931, 0.4366, 0.9148]], "relaxed_in": "r²SCAN", "starting_structure": "a calculated one from the Alexandria database"}, "values": {"electron_mass_mₑ": "over 50", "electron_masses_by_direction_mₑ": {"along c": "over 50", "along b": "over 50", "normal to the bc plane": "over 50"}, "electron_density_of_states_mass_mₑ": 47, "effective_density_of_conduction_states_at_300_K_per_cm3": 8.1e+21, "conduction_bottom_at": "Γ", "distance_to_the_next_conduction_band_eV": 0.0, "hole_mass_mₑ": 2.4, "hole_masses_by_direction_mₑ": {"at 9° from c": 1.5, "along b": 2.5, "at 9° from the normal to the bc plane": 5.1}, "hole_density_of_states_mass_mₑ": 2.6, "effective_density_of_valence_states_at_300_K_per_cm3": 1.1e+20, "valence_top_at": "Γ", "distance_to_the_next_valence_band_eV": 0.12}, "ground_state": {"method": "r²SCAN", "program": "dft", "energy_above_hull_meV_per_atom": 63, "magnetic_order": "none"}, "notes_on_the_results": {"notes": ["Electrons, whose edge lies at Γ: 130 mₑ along c, 1500 along b and 2900 normal to the bc plane, with a harmonic mean of 350. Their density-of-states mass, with all bands and valleys, is 47.1 mₑ. At the edge's own wavevector, the next band lies 0.03 eV higher. Among the states within 0.1 eV of the edge, that vertical distance falls to zero.", "With spin–orbit coupling the conduction bottom is at a point near k = (0.54, 0.04, 0.08), so the electrons' masses may differ from these."], "on_the_method": {"known_error": "We have no test on bands as narrow as its electrons', whose masses depend strongly on the functional, and whose real carriers often hop as small polarons."}}, "run_times": {"this_property": ["r²SCAN single point with band energies, 5 runs (16 atoms, 45 k-points): from 8 s (bands at 72 k-points) to 25 s (bands at 320 k-points) on 16 vCPUs, summing to 88 s.", "r²SCAN single point with band energies, 2 runs (16 atoms, 45 k-points): 11 s (bands at 1 k-point) and 15 s (bands at 12 k-points) on 4 vCPUs (Intel Xeon).", "BoltzTraP2, band interpolation and Boltzmann transport (16 atoms, 7 bands, 550 irreducible k-points): 29 s on 4 vCPUs (Intel Xeon).", "Together these used 27 vCPU-minutes."]}}